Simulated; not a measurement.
{"formula": "PdSn2", "space_group": "I4_1/acd", "property": "relaxed structure and ground state", "method": {"name": "BEEF-vdW", "program": "VASP 6.6.1", "in_general": "The crystal is relaxed with density functional theory in VASP, a plane-wave PAW code, using BEEF-vdW, a nonlocal van der Waals functional that was trained on molecules, solids and surfaces, with spin. DFT starts from a learned potential's guess (PET-MAD or PET-OMat) where that lies near the starting structure, and from the starting structure too where the guess goes far. A few collinear magnetic orders are tried wherever a moment survives, and the relaxation keeps the starting symmetry unless such an order lowers it. All this is at 0 K, for perfectly ordered crystals, without zero-point energy, spin–orbit coupling or a Hubbard U. VASP gives the energies, forces and stresses, and our own optimiser moves the atoms and the cell, with the stress corrected for the finite cutoff."}, "structure": {"origin_choice": 2, "cell": {"a": 6.655, "c": 25.119}, "sites": [["Pd", "16d", 0, 0.25, 0.3168], ["Sn", "16e", 0.2481, 0, 0.25], ["Sn", "16f", 0.1586, 0.4086, 0.125]], "relaxed_in": "BEEF-vdW", "starting_structure": "a measured one from the Crystallography Open Database", "before_relaxation": {"space_group": "I4_1/acd", "origin_choice": 2, "cell": {"a": 6.491, "c": 24.353}, "sites": [["Pd", "16d", 0, 0.25, 0.3167], ["Sn", "16e", 0.2474, 0, 0.25], ["Sn", "16f", 0.1578, 0.4078, 0.125]]}}, "values": {"volume_Å3_per_atom": 23.18, "density_g_per_cm3": 8.21, "formation_energy_eV_per_atom": -0.34, "band_gap_eV": 0.0, "magnetic_order": "none"}, "measured": ["Measured at an unlisted temperature: a = 6.491 Å and c = 24.353 Å (Solid State Sciences 6, 147, 2004; COD 1536200). The relaxed volume is 8.4% larger. In the measured cell, the relaxed fractional coordinates put every atom within 0.01 Å of its measured place."], "notes_on_the_results": {"notes": ["Relaxed PdSn₂: space group I4_1/acd, 24 atoms in the primitive cell, 23.18 Å³ per atom, 8.21 g/cm³", "Neighbours: Pd has 8 Sn (2 at 2.88 and 6 at 2.90 Å) and 1 Pd at 2.92 Å. Sn1 has 4 Pd (2 at 2.88 and 2 at 2.90 Å) and 6 Sn (2 at 3.26 and 4 at 3.33 Å). Sn2 has 4 Pd at 2.90 Å and 3 Sn (1 at 2.98 and 2 at 3.26 Å).", "Formation energy: −0.340 eV per atom, from fcc Pd (space group Fm-3m, ferromagnetic in BEEF-vdW, unlike the real metal) and grey Sn (space group Fd-3m).", "Magnetism: no moments. No lower state came from starting with parallel spins.", "Band gap (BEEF-vdW): none, so it is a metal. The density of states at the Fermi level, averaged over about 0.1 eV, is 0.40 per eV per atom."]}, "run_times": {"this_calculation": ["The learned potential PET-MAD, first guess at the structure, which DFT may not use (24 atoms): 11 s on 4 vCPUs (AMD EPYC).", "VASP, BEEF-vdW single point, 4 runs (24 atoms): from 2.4 min (9 k-points, spin-polarised, light settings) to 8.7 min (75 k-points, spin-polarised, light settings) on 32 vCPUs, summing to 24 min.", "The learned potential PET-OMat, finite-difference Hessian to precondition DFT's relaxation (24 atoms): 7 s on 4 vCPUs (Intel Xeon).", "VASP, BEEF-vdW relaxation (24 atoms, 75 k-points, 4 steps): 29 min on 32 vCPUs (AMD EPYC).", "VASP, BEEF-vdW single point with band energies (24 atoms, 100 k-points, bands at 49 k-points): 35 min on 32 vCPUs (AMD EPYC).", "Together these used 47 vCPU-hours."]}}